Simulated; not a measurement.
{"formula": "Cs2CaH4", "space_group": "I4/mmm", "property": "dielectric response", "method": {"name": "r²SCAN perturbation theory, at 0 K", "program": "dft", "known_error": "In our tests against measurements, in r²SCAN, electronic permittivities of main-group and closed-shell compounds were typically 4% too high (65 crystals), and static ones under 20 were 4% off (85, mostly measured at room temperature)."}, "notes": ["The indices and the reflectance, at normal incidence, hold well below the gap and above the vibrations, and the polarisability is by Clausius and Mossotti's relation. A single permittivity is a mean over directions, and the single index and the reflectance follow from the mean electronic permittivity. The principal indices are listed lowest first, and the birefringence is their spread.", "Tensors have x along a and y in the plane of a and b, and a Born tensor is that of the atom at its site's listed position, with a row for each direction of the field. An element's sites are numbered in the structure's order.", "The listed frequencies are harmonic, at Γ and transverse, with each degenerate set given once. Stability away from Γ wasn't calculated.", "The remaining notes are on the crystal's structure and ground state.", "The gap in r²SCAN is typically 20 to 30% too narrow, by our tests."], "values": {"static_permittivity": 7.8, "electronic_permittivity": 3.02, "ionic_permittivity": 4.78, "refractive_index": 1.74, "principal_refractive_indices": [1.729, 1.741, 1.741], "birefringence": 0.013, "reflectance_below_the_gap": 0.073, "electronic_polarisability_Å3_per_formula_unit": 15.7, "static_permittivity_tensor": [[8.28, 0, 0], [0, 8.28, 0], [0, 0, 6.83]], "electronic_permittivity_tensor": [[3.03, 0, 0], [0, 3.03, 0], [0, 0, 2.99]], "born_charges_e": [{"site": "Cs", "mean": 1.11, "tensor": [[1.11, 0, 0], [0, 1.11, 0], [0, 0, 1.12]]}, {"site": "Ca", "mean": 1.81, "tensor": [[1.89, 0, 0], [0, 1.89, 0], [0, 0, 1.66]]}, {"site": "H1", "mean": -0.97, "tensor": [[-0.93, 0, 0], [0, -1.15, 0], [0, 0, -0.84]]}, {"site": "H2", "mean": -1.04, "tensor": [[-1.01, 0, 0], [0, -1.01, 0], [0, 0, -1.1]]}], "infrared_active_frequencies_cm-1": [117, 126, 439, 503, 620, 821, 1038], "permittivity_that_each_adds": [0.35, 0.42, 1.35, 1.62, 0.68, 0.19, 0.18], "other_optical_frequencies_cm-1": [49, 70, 476, 505, 919], "highest_polar_longitudinal_frequency_cm-1": 1104}, "structure": {"cell": {"a": 4.59, "c": 15.526}, "sites": [["Cs", "4e", 0, 0, 0.352], ["Ca", "2a", 0, 0, 0], ["H", "4c", 0, 0.5, 0], ["H", "4e", 0, 0, 0.1481]], "relaxed_in": "r²SCAN", "starting_structure": "a calculated one from the Materials Project"}, "ground_state": {"method": "r²SCAN", "program": "dft", "energy_above_hull_meV_per_atom": 0, "magnetic_order": "none"}, "notes_on_the_results": {"notes": ["Of the 4.78 that the ions add to the mean permittivity, 1.62 comes from the vibration at 503 cm⁻¹ (kinetic energy 97% H), 1.35 from that at 439 cm⁻¹ (99% H) and 0.68 from that at 620 cm⁻¹ (94% H). The lowest vibration that adds 0.1 or more is at 117 cm⁻¹ (82% Ca and 14% Cs), and adds 0.35. The polar vibrations' mean frequency, weighted by what each adds and taken over inverse squares, is 266 cm⁻¹.", "The lowest optical vibration's kinetic energy is 100% Cs, and the highest one's 99% H.", "The structure's symmetry forbids piezoelectricity."]}, "run_times": {"this_property": ["r²SCAN DFPT Γ-point phonons, permittivity and Born charges with their ground state (7 atoms, 75 k-points, further k-points of its own for the field's response): 12 s on 4 vCPUs (AMD EPYC 9R45)."]}}